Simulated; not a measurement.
{"formula": "Li2MnZrS4", "space_group": "P2/m", "property": "refractive index and optical absorption", "method": {"name": "r²SCAN by independent particles, moved to HSE06's gap, without excitons, local fields, phonons or spin–orbit coupling", "program": "dft", "known_error": "We have no test on magnets, and in our tests on 54 other crystals with direct gaps over 1.2 eV, it missed the refractive index measured below the gap by 3% on average."}, "notes": ["HSE06 can hold up moments and open a false gap in a compound that is really a metal, as many with one d electron or a mixed valence are.", "The onsets share the error of HSE06's gap. In our tests on eight chalcogenides of divalent manganese, HSE06 missed the measured gap by 0.3 eV on average, and was about 1 eV too narrow in the one oxide.", "The remaining notes are on the crystal's structure and ground state.", "r²SCAN can choose the wrong magnetic order, or give one to a crystal that really has none."], "caution": "Some of these results are doubtful; see the notes after them.", "structure": {"cell": {"a": 6.373, "b": 3.693, "c": 6.428, "beta": 109.22}, "sites": [["Li", "1a", 0, 0, 0], ["Li", "1e", 0.5, 0.5, 0], ["Mn", "1f", 0, 0.5, 0.5], ["Zr", "1g", 0.5, 0, 0.5], ["S", "2m", 0.2469, 0, 0.7356], ["S", "2n", 0.2586, 0.5, 0.2551]], "relaxed_in": "r²SCAN", "starting_structure": "a calculated one from the Alexandria database"}, "values": {"refractive_index_at_long_wavelengths": 2.64, "electronic_permittivity": 6.97, "refractive_index_at_589_nm": 3.12, "refractive_index_at_589_nm_by_polarisation": {"nearly perpendicular to the ab plane": 2.69, "along b": 3.17, "at 9° from a": 3.45}, "birefringence_at_long_wavelengths": 0.293, "birefringence_at_589_nm": 0.764, "abbe_number": null, "onset_of_direct_absorption_at_1_per_μm_eV": 1.99, "onset_above_band_gap_eV": 0.98, "onset_of_direct_absorption_at_10_per_μm_eV": 2.35, "direct_absorption_at_589_nm_per_μm": 4.2, "efficiency_of_an_ideal_solar_cell_0.5_μm_thick_by_direct_absorption_percent": 12.1}, "ground_state": {"method": "r²SCAN", "program": "dft", "energy_above_hull_meV_per_atom": 30, "magnetic_order": "antiferromagnetic"}, "notes_on_the_results": {"notes": ["Every transition is moved up by 0.74 eV, which makes the least direct gap 1.02 eV, as in HSE06. That is also its band gap, to within 0.02 eV.", "The transition across r²SCAN's least direct gap is forbidden or nearly so: its Kane energy 2|p|²/m is under 0.01 eV. The first transition at that point whose mean Kane energy is 1 eV or more lies 2.57 eV higher.", "Direct absorption that is under 1 per μm, but can still matter in a thick piece, begins at the least direct gap of 1.02 eV.", "The polarisations' onsets lie close together: their spread, from where one reaches 1 per μm to where all do, is 0.08 eV.", "Up to 8 eV, the mean ε₂, smoothed by 0.1 eV, has peaks of 3.4 at 2.5 eV, 7.5 at 3.9 eV and 8.7 at 7.0 eV.", "Light of 589 nm lies above the direct gap, so the index there is the real part of a complex one, which we haven't tested and which can change fast with the wavelength. The mean index doesn't rise from 656 nm to 486, where it is 2.96 and 2.93, so it has no Abbe number.", "Sunlight (AM1.5G) offers 47.7 mA/cm² above the band gap of 1.01 eV, of which a film 500 nm thick on a mirror, with no reflection at its front, absorbs 19.0. With only the radiative loss of a perfect absorber with that gap, a film's efficiency would be 12.1%. That is as uncertain as the absorption near the edge.", "The shift exceeds the gap that it corrects, so the strength of the absorption near the edge is uncertain. Where that absorption is strong, the index is uncertain too, even at long wavelengths. In a magnet one shift for all transitions is crude, and those within an ion's own shell, which colour many such crystals, are missing.", "The remaining notes are on the crystal's structure and ground state.", "Calculated moments can open a gap as narrow as this crystal's in one that is really a metal, as r²SCAN's do in TaSe₂, though a real gap may also be wider."]}, "run_times": {"this_property": ["HSE06 single point with band energies (16 atoms, 36 k-points, bands at 10 k-points, spin-polarised): 56 s on 16 vCPUs (Intel Xeon).", "r²SCAN single point with independent-particle optics (16 atoms, 300 k-points, 150-point k-mesh for the optics, 134 bands, k·p interpolation between the k-points, spin-polarised): 1.7 min on 16 vCPUs (Intel Xeon).", "r²SCAN single point with independent-particle optics (16 atoms, 300 k-points, 1 k-point for the optics, 40 empty bands, spin-polarised): 52 s on 16 vCPUs (Intel Xeon).", "Together these used 55 vCPU-minutes."]}}